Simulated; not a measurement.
{"formula": "Sc6SnSb2Se3", "space_group": "C2/m", "property": "plasma frequency and Fermi velocity", "method": {"name": "r²SCAN", "program": "The DFT code and BoltzTraP2 26.3.1", "known_error": "In our tests on 28 metals, its plasma frequencies missed the measured ones by 13% in the median and were mostly too high, most of all in the magnets Fe and FeSn, at 1.7 and 2.6 times the measured."}, "notes": ["BoltzTraP2 interpolated the bands from 614 irreducible k-points. The sums over the Fermi surface are at 300 K, without spin–orbit coupling. The plasma frequency is Drude's, unscreened. All electrons are taken to have one mean free path λ, which isn't calculated. Correlations that make electrons heavier are left out."], "values": {"plasma_frequency_eV": 3.69, "rms_fermi_velocity_1e5_m_per_s": 5.79, "resistivity_times_mean_free_path_1e-16_ohm_m2": 21.5, "lowest_plasma_frequency_eV": 3.55, "highest_plasma_frequency_eV": 3.8, "resistivity_times_mean_free_path_along_best_axis_1e-16_ohm_m2": 20.5, "resistivity_times_mean_free_path_along_worst_axis_1e-16_ohm_m2": 23.6}, "structure": {"cell": {"a": 17.564, "b": 3.999, "c": 8.074, "beta": 104}, "sites": [["Sc", "4i", 0.1647, 0, 0.5883], ["Sc", "4i", 0.1675, 0, 0.075], ["Sc", "4i", 0.4965, 0, 0.2531], ["Sn", "2a", 0, 0, 0], ["Sb", "4i", 0.3338, 0, 0.6677], ["Se", "2c", 0, 0, 0.5], ["Se", "4i", 0.3323, 0, 0.1676]], "relaxed_in": "r²SCAN", "starting_structure": "a calculated one from the Alexandria database"}, "ground_state": {"method": "r²SCAN", "program": "dft", "energy_above_hull_meV_per_atom": 46, "magnetic_order": "none"}, "notes_on_the_results": {"notes": ["The plasma frequency is 3.80 eV at 24° from [101], 3.73 along b and 3.55 at 18° from [10−1], with a root mean square of 3.69. On their own k-mesh, these sums have 0.36 states per eV and atom at the Fermi level.", "The resistivity times λ is 20.5 × 10⁻¹⁶ Ω m² along b, 20.6 at 28° from the normal to the ab plane and 23.6 at 7° from [10−1], with a harmonic mean of 21.5."]}, "run_times": {"this_property": ["r²SCAN single point with band energies, 5 runs (12 atoms, 200 k-points): from 15 s (bands at 239 k-points) to 58 s (bands at 320 k-points) on 16 vCPUs, summing to 2.5 min.", "BoltzTraP2, band interpolation and Boltzmann transport, 3 runs (12 atoms, 6 bands): from 5 s (86 irreducible k-points) to 7 s (614 irreducible k-points) on 4 vCPUs (AMD EPYC), summing to 18 s.", "Together these used 42 vCPU-minutes."]}}